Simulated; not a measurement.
{"material": "Bi on 4H-SiC(0001)", "family": "contacts to silicon carbide", "design": {"semiconductor": "4H-SiC", "face": "(0001)", "contact": "Bi"}, "name": "Bi on 4H-SiC(0001)", "semiconductor": "4H-SiC", "semiconductor_face": "(0001)", "contact": "Bi", "contact_structure": "arsenic type", "contact_space_group": "R-3m", "spin": "none, so any magnetic order is left out", "terminating_element": null, "segregated_element": null, "method": "Periodic cells of alternating semiconductor and contact, each with two interfaces and its own orientation of the contact, which takes the strain. The learned potential PET-MAD chose each cell's endings and arrangement. Our DFT code then relaxed all but the semiconductor's middle in r²SCAN (PAW, 480 eV). A barrier joins r²SCAN's Fermi level to the bulk's HSE06 band edges through the electrostatic potential in that middle, with spin–orbit coupling in the valence edge. It is the named face's, and the interface energy is the mean of that face's and the opposite one's. The interface energy is against the bulk semiconductor and the strained contact, whose strain energy is the learned potential's, at the chemical potentials given, which are in the middle of any range that is left free, and against the pure element for any added atoms. That with no reservoir has each cell at the potentials that favour it least, of those that the two crystals allow. A relaxation has settled once its forces are under 0.12 eV/Å and the next step promises under 0.03 eV, or once they are under 0.35 eV/Å and two steps have gained under 0.03 eV.", "check_against_measurements": {"summary": "This method failed its comparison with measurements on such contacts. Against 8 published barriers of cleanly laid or reacted contacts on bare 6H-SiC, it was 0.39 eV off (root mean square), and 0.18 eV too high on average. Seven more, on oxygen-covered 3C-SiC, were 0.71 eV too low. Over all 15, the difference between two contacts was 0.51 eV off, which is worse than the 0.41 eV of predicting none, and had the right sign in only 12 of 23 pairs that differ by 0.2 eV or more. Most compounds, and interface energies, are unchecked. The calculated gaps are 0.11 to 0.14 eV under the measured ones in Hara's thesis (Kyoto University). So these values are this method's, and aren't known to be a real contact's.", "properties": {}}, "notes": ["on this polar face the barrier is rough, as the potential's slope in the semiconductor's middle is followed in a straight line to the face", "every interface is clean and at 0 K; the search lets the outer 3 to 4 Å of each crystal mix, which for a reactive metal can take up most or all of the contact, as that may be only 11 Å thick", "the search is short and can miss the lowest arrangement, and the barriers have no image lowering or band bending", "the k-mesh is shifted to leave out the zone's centre, so states at a band's very edge aren't sampled; a negative barrier means that the Fermi level lies in the band, and its size is rough", "VASP supplied the band edges' small steps from the k-mesh to the true extrema, and the spin–orbit shift", "the search could add or remove outer atoms, so the element that meets the contact needn't be the one that usually ends this face"], "electron_barrier_eV": 1.22, "hole_barrier_eV": 1.91, "hse06_band_gap_eV": 3.14, "interface_energy_J_per_m2": 1.84, "interface_energy_with_no_reservoir_J_per_m2": 1.94, "values_are": "means over the cells", "cells_without_a_result": 0, "barrier_standard_error_eV": 0.16, "barrier_standard_error_is": "from the 0.27 eV by which such a contact's cells usually scatter", "chemical_potentials_against_the_elements_eV": {"Si": -0.36, "C": -0.36, "Bi": 0.0}, "cells": [{"contact_face": "(0001)", "contact_strains_percent": [3.7, 3.7], "area_angstrom2": 57.4, "formula": "C63Bi19Si69", "electron_barrier_eV": 1.3, "hole_barrier_eV": 1.84, "interface_energy_J_per_m2": 1.81, "rough_electron_barrier_at_the_opposite_face_eV": 2.37, "k_mesh": [4, 4, 1], "largest_force_eV_per_angstrom": 0.077, "relaxation_settled": true, "thickest_mixed_layer_angstrom": 0.0, "contact_atoms": 19, "contact_atoms_over_3.6_angstrom_from_the_semiconductors": 12, "structure_from_the_learned_potential": {"lattice_angstrom": [[-1.538, 7.991, 0.0], [-6.152, -5.327, 0.0], [-0.009, -1.793, 38.33]], "species": ["Bi", "Bi", "Bi", "Bi", "Bi", "Si", "Si", "Si", "Si", "Si", "Si", "C", "C", "C", "C", "C", "C", "C", "Si", "Si", "Si", "Si", "Si", "Si", "Si", "C", "C", "C", "C", "C", "C", "C", "Si", "Si", "Si", "Si", "Si", "Si", "Si", "C", "C", "C", "C", "C", "C", "C", "Si", "Si", "Si", "Si", "Si", "Si", "Si", "C", "C", "C", "C", "C", "C", "C", "Si", "Si", "Si", "Si", "Si", "Si", "Si", "C", "C", "C", "C", "C", "C", "C", "Si", "Si", "Si", "Si", "Si", "Si", "Si", "C", "C", "C", "C", "C", "C", "C", "Si", "Si", "Si", "Si", "Si", "Si", "Si", "C", "C", "C", "C", "C", "C", "C", "Si", "Si", "Si", "Si", "Si", "Si", "Si", "C", "C", "C", "C", "C", "C", "C", "Si", "Si", "Si", "Si", "Si", "Si", "Si", "C", "C", "C", "C", "C", "C", "C", "Si", "Si", "Si", "Si", "Si", "Si", "Si", "Bi", "Bi", "Bi", "Bi", "Bi", "Bi", "Bi", "Bi", "Bi", "Bi", "Bi", "Bi", "Bi", "Bi"], "cartesian_positions_angstrom": [[-4.102, 5.334, -16.479], [-1.02, 1.78, -16.479], [-5.637, 0.895, -16.477], [-6.156, 3.548, -13.796], [-1.542, 4.438, -13.79], [-4.405, 2.06, -12.219], [-1.952, 2.177, -12.224], [-5.529, -0.119, -12.222], [-3.295, 5.924, -12.224], [-4.205, -2.183, -12.22], [-0.63, 0.113, -12.22], [-6.116, -0.034, -10.41], [-1.586, 2.643, -10.411], [-3.071, 5.374, -10.411], [-4.575, -2.644, -10.403], [-4.618, 2.616, -10.404], [-0.041, 0.022, -10.405], [-3.078, -0.002, -10.238], [-1.541, 4.437, -9.856], [-6.15, -3.528, -9.818], [-6.178, 1.763, -9.818], [-4.594, 4.421, -9.818], [-4.572, -0.88, -9.711], [-3.09, 1.732, -9.711], [-1.57, -0.858, -9.712], [-1.539, 4.438, -7.923], [-6.151, -3.544, -7.907], [-6.162, 1.77, -7.907], [-4.608, 4.432, -7.907], [-4.624, -0.896, -7.829], [-3.078, 1.784, -7.828], [-1.53, -0.895, -7.829], [-6.152, 3.549, -7.272], [-6.164, -1.779, -7.25], [-3.072, 3.56, -7.251], [-1.532, 6.204, -7.25], [-4.62, 0.889, -7.237], [-3.076, -1.785, -7.237], [-1.532, 0.89, -7.237], [-1.533, 0.889, -5.343], [-3.074, 3.56, -5.351], [-6.16, -1.78, -5.35], [-1.531, 6.209, -5.35], [-3.076, -1.781, -5.343], [-4.617, 0.89, -5.342], [-6.151, 3.551, -5.364], [-6.15, -3.553, -4.727], [-1.538, 4.438, -4.723], [-4.617, -0.89, -4.729], [-6.152, 1.777, -4.727], [-1.535, -0.891, -4.729], [-3.075, 1.779, -4.729], [-4.614, 4.438, -4.727], [-6.152, -3.552, -2.836], [-1.538, 4.44, -2.836], [-4.614, -0.888, -2.836], [-6.152, 1.776, -2.836], [-1.538, -0.888, -2.836], [-3.076, 1.776, -2.836], [-4.614, 4.44, -2.836], [-4.614, -2.664, -2.205], [-6.152, 0.0, -2.205], [-3.076, 0.0, -2.205], [-4.614, 2.664, -2.205], [0.0, 0.0, -2.205], [-1.538, 2.664, -2.205], [-3.076, 5.327, -2.205], [-4.614, -2.664, -0.312], [-6.152, 0.0, -0.312], [-3.076, 0.0, -0.312], [-4.614, 2.664, -0.312], [0.0, 0.0, -0.312], [-1.538, 2.664, -0.312], [-3.076, 5.327, -0.312], [-6.152, -3.552, 0.312], [-1.538, 4.44, 0.312], [-4.614, -0.888, 0.312], [-6.152, 1.776, 0.312], [-1.538, -0.888, 0.312], [-3.076, 1.776, 0.312], [-4.614, 4.44, 0.312], [-6.152, -3.552, 2.199], [-1.538, 4.44, 2.199], [-4.614, -0.888, 2.199], [-6.152, 1.776, 2.199], [-1.538, -0.888, 2.199], [-3.076, 1.776, 2.199], [-4.614, 4.44, 2.199], [-1.538, 0.888, 2.83], [-3.076, 3.552, 2.83], [-6.152, -1.776, 2.83], [-1.538, 6.215, 2.83], [-3.076, -1.776, 2.83], [-4.614, 0.888, 2.83], [-6.152, 3.552, 2.83], [-1.542, 0.89, 4.727], [-3.072, 3.556, 4.727], [-6.15, -1.779, 4.727], [-1.533, 6.217, 4.732], [-3.075, -1.775, 4.728], [-4.615, 0.892, 4.732], [-6.152, 3.549, 4.732], [-6.155, -3.557, 5.348], [-1.53, 4.44, 5.348], [-4.616, -0.886, 5.342], [-6.151, 1.777, 5.364], [-1.535, -0.885, 5.342], [-3.078, 1.783, 5.348], [-4.613, 4.438, 5.342], [-4.616, -0.885, 7.233], [-4.612, 4.439, 7.233], [-1.536, -0.883, 7.233], [-3.081, 1.791, 7.245], [-6.159, -3.561, 7.245], [-1.523, 4.44, 7.246], [-6.151, 1.778, 7.279], [-4.617, -2.666, 7.839], [-3.077, 0.008, 7.84], [-3.07, 5.328, 7.84], [-1.537, 2.666, 7.876], [-4.614, 2.677, 7.896], [-1.547, 7.988, 7.896], [-6.141, -0.003, 7.896], [-4.622, -2.67, 9.712], [-3.08, 0.014, 9.713], [-3.064, 5.328, 9.713], [-1.539, 2.666, 9.787], [-4.614, 2.686, 9.831], [-1.555, 7.984, 9.832], [-6.135, -0.007, 9.833], [-1.594, -0.913, 10.392], [-4.61, 4.504, 10.392], [-4.561, -0.92, 10.392], [-6.142, -3.535, 10.411], [-3.069, 1.764, 10.412], [-1.554, 4.444, 10.412], [-6.151, 1.779, 10.466], [-3.083, -1.768, 12.734], [-5.965, -3.367, 13.118], [-3.012, 1.529, 13.12], [-1.772, 4.509, 13.121], [-6.146, 1.775, 13.171], [-1.022, -0.015, 16.348], [-4.109, 3.56, 16.347], [-5.622, -0.882, 16.348], [-6.145, 1.777, 17.864], [-1.532, 2.665, 17.85], [-3.07, -1.775, 17.869], [-3.598, 0.89, 20.333], [-5.148, -3.571, 20.33], [-2.046, 5.308, 20.332]]}, "structure_relaxed_in_r2scan": {"lattice_angstrom": [[-1.538, 7.991, 0.0], [-6.152, -5.327, 0.0], [-0.08, -1.764, 38.275]], "species": ["Bi", "Bi", "Bi", "Bi", "Bi", "Si", "Si", "Si", "Si", "Si", "Si", "C", "C", "C", "C", "C", "C", "C", "Si", "Si", "Si", "Si", "Si", "Si", "Si", "C", "C", "C", "C", "C", "C", "C", "Si", "Si", "Si", "Si", "Si", "Si", "Si", "C", "C", "C", "C", "C", "C", "C", "Si", "Si", "Si", "Si", "Si", "Si", "Si", "C", "C", "C", "C", "C", "C", "C", "Si", "Si", "Si", "Si", "Si", "Si", "Si", "C", "C", "C", "C", "C", "C", "C", "Si", "Si", "Si", "Si", "Si", "Si", "Si", "C", "C", "C", "C", "C", "C", "C", "Si", "Si", "Si", "Si", "Si", "Si", "Si", "C", "C", "C", "C", "C", "C", "C", "Si", "Si", "Si", "Si", "Si", "Si", "Si", "C", "C", "C", "C", "C", "C", "C", "Si", "Si", "Si", "Si", "Si", "Si", "Si", "C", "C", "C", "C", "C", "C", "C", "Si", "Si", "Si", "Si", "Si", "Si", "Si", "Bi", "Bi", "Bi", "Bi", "Bi", "Bi", "Bi", "Bi", "Bi", "Bi", "Bi", "Bi", "Bi", "Bi"], "cartesian_positions_angstrom": [[-4.106, 5.32, -16.394], [-0.995, 1.776, -16.39], [-5.634, 0.895, -16.391], [-6.158, 3.544, -13.771], [-1.554, 4.446, -13.779], [-4.388, 2.061, -12.223], [-1.941, 2.181, -12.229], [-5.538, -0.112, -12.234], [-3.31, 5.923, -12.228], [-4.215, -2.182, -12.226], [-0.632, 0.108, -12.226], [-6.117, -0.03, -10.412], [-1.584, 2.647, -10.408], [-3.072, 5.374, -10.41], [-4.58, -2.645, -10.404], [-4.615, 2.622, -10.405], [-0.038, 0.019, -10.406], [-3.077, 0.0, -10.246], [-1.541, 4.44, -9.852], [-6.152, -3.53, -9.815], [-6.175, 1.767, -9.817], [-4.597, 4.425, -9.815], [-4.585, -0.884, -9.712], [-3.089, 1.747, -9.709], [-1.559, -0.864, -9.709], [-1.54, 4.44, -7.92], [-6.151, -3.542, -7.904], [-6.163, 1.773, -7.904], [-4.608, 4.432, -7.904], [-4.621, -0.893, -7.833], [-3.079, 1.783, -7.831], [-1.533, -0.89, -7.831], [-6.153, 3.552, -7.273], [-6.165, -1.776, -7.253], [-3.072, 3.562, -7.252], [-1.534, 6.206, -7.252], [-4.624, 0.892, -7.24], [-3.077, -1.785, -7.24], [-1.532, 0.893, -7.238], [-1.534, 0.89, -5.343], [-3.074, 3.56, -5.349], [-6.16, -1.778, -5.35], [-1.533, 6.21, -5.35], [-3.077, -1.781, -5.344], [-4.619, 0.891, -5.343], [-6.152, 3.551, -5.363], [-6.15, -3.552, -4.729], [-1.538, 4.44, -4.726], [-4.618, -0.89, -4.731], [-6.154, 1.778, -4.729], [-1.535, -0.89, -4.731], [-3.076, 1.78, -4.731], [-4.615, 4.437, -4.729], [-6.152, -3.552, -2.836], [-1.538, 4.44, -2.836], [-4.614, -0.888, -2.836], [-6.152, 1.776, -2.836], [-1.538, -0.888, -2.836], [-3.076, 1.776, -2.836], [-4.614, 4.44, -2.836], [-4.614, -2.664, -2.205], [-6.152, 0.0, -2.205], [-3.076, 0.0, -2.205], [-4.614, 2.664, -2.205], [0.0, 0.0, -2.205], [-1.538, 2.664, -2.205], [-3.076, 5.327, -2.205], [-4.614, -2.664, -0.312], [-6.152, 0.0, -0.312], [-3.076, 0.0, -0.312], [-4.614, 2.664, -0.312], [0.0, 0.0, -0.312], [-1.538, 2.664, -0.312], [-3.076, 5.327, -0.312], [-6.152, -3.552, 0.312], [-1.538, 4.44, 0.312], [-4.614, -0.888, 0.312], [-6.152, 1.776, 0.312], [-1.538, -0.888, 0.312], [-3.076, 1.776, 0.312], [-4.614, 4.44, 0.312], [-6.152, -3.552, 2.199], [-1.538, 4.44, 2.199], [-4.614, -0.888, 2.199], [-6.152, 1.776, 2.199], [-1.538, -0.888, 2.199], [-3.076, 1.776, 2.199], [-4.614, 4.44, 2.199], [-1.538, 0.888, 2.83], [-3.076, 3.552, 2.83], [-6.152, -1.776, 2.83], [-1.538, 6.215, 2.83], [-3.076, -1.776, 2.83], [-4.614, 0.888, 2.83], [-6.152, 3.552, 2.83], [-1.54, 0.888, 4.727], [-3.071, 3.556, 4.726], [-6.148, -1.779, 4.727], [-1.533, 6.217, 4.733], [-3.075, -1.775, 4.73], [-4.614, 0.892, 4.733], [-6.152, 3.549, 4.732], [-6.155, -3.556, 5.347], [-1.528, 4.439, 5.348], [-4.614, -0.885, 5.345], [-6.149, 1.777, 5.363], [-1.535, -0.886, 5.346], [-3.076, 1.784, 5.348], [-4.612, 4.437, 5.344], [-4.614, -0.884, 7.237], [-4.612, 4.438, 7.235], [-1.535, -0.885, 7.238], [-3.077, 1.789, 7.242], [-6.158, -3.56, 7.242], [-1.522, 4.439, 7.242], [-6.149, 1.778, 7.278], [-4.619, -2.666, 7.844], [-3.076, 0.011, 7.848], [-3.066, 5.324, 7.844], [-1.536, 2.666, 7.874], [-4.609, 2.673, 7.895], [-1.545, 7.988, 7.894], [-6.142, -0.002, 7.896], [-4.626, -2.671, 9.718], [-3.078, 0.018, 9.727], [-3.06, 5.322, 9.716], [-1.535, 2.668, 9.79], [-4.609, 2.684, 9.838], [-1.554, 7.985, 9.836], [-6.134, -0.004, 9.839], [-1.59, -0.917, 10.398], [-4.613, 4.501, 10.384], [-4.563, -0.916, 10.397], [-6.143, -3.537, 10.403], [-3.065, 1.766, 10.41], [-1.551, 4.445, 10.406], [-6.152, 1.784, 10.457], [-3.058, -1.893, 12.666], [-5.97, -3.403, 13.126], [-2.989, 1.561, 13.145], [-1.751, 4.499, 13.15], [-6.142, 1.852, 13.161], [-1.014, -0.049, 16.287], [-4.094, 3.552, 16.278], [-5.584, -0.899, 16.265], [-6.117, 1.749, 17.847], [-1.503, 2.654, 17.813], [-3.044, -1.798, 17.857], [-3.671, 0.919, 20.339], [-5.224, -3.545, 20.326], [-2.117, 5.335, 20.333]]}}, {"contact_face": "(0001)", "contact_strains_percent": [1.8, 1.8], "area_angstrom2": 73.7, "formula": "C81Bi30Si81", "electron_barrier_eV": 1.04, "hole_barrier_eV": 2.1, "interface_energy_J_per_m2": 1.87, "rough_electron_barrier_at_the_opposite_face_eV": 1.84, "k_mesh": [4, 4, 1], "largest_force_eV_per_angstrom": 0.058, "relaxation_settled": true, "thickest_mixed_layer_angstrom": 0.0, "contact_atoms": 30, "contact_atoms_over_3.6_angstrom_from_the_semiconductors": 16, "structure_from_the_learned_potential": {"lattice_angstrom": [[9.227, 0.0, 0.0], [-4.614, 7.991, 0.0], [-1.544, 0.018, 38.513]], "species": ["Bi", "Bi", "Bi", "Bi", "Bi", "Bi", "Bi", "C", "C", "C", "C", "C", "C", "C", "C", "C", "Si", "Si", "Si", "Si", "Si", "Si", "Si", "Si", "Si", "C", "C", "C", "C", "C", "C", "C", "C", "C", "Si", "Si", "Si", "Si", "Si", "Si", "Si", "Si", "Si", "C", "C", "C", "C", "C", "C", "C", "C", "C", "Si", "Si", "Si", "Si", "Si", "Si", "Si", "Si", "Si", "C", "C", "C", "C", "C", "C", "C", "C", "C", "Si", "Si", "Si", "Si", "Si", "Si", "Si", "Si", "Si", "C", "C", "C", "C", "C", "C", "C", "C", "C", "Si", "Si", "Si", "Si", "Si", "Si", "Si", "Si", "Si", "C", "C", "C", "C", "C", "C", "C", "C", "C", "Si", "Si", "Si", "Si", "Si", "Si", "Si", "Si", "Si", "C", "C", "C", "C", "C", "C", "C", "C", "C", "Si", "Si", "Si", "Si", "Si", "Si", "Si", "Si", "Si", "C", "C", "C", "C", "C", "C", "C", "C", "C", "Si", "Si", "Si", "Si", "Si", "Si", "Si", "Si", "Si", "C", "C", "C", "C", "C", "C", "C", "C", "C", "Si", "Si", "Si", "Si", "Si", "Si", "Si", "Si", "Si", "Bi", "Bi", "Bi", "Bi", "Bi", "Bi", "Bi", "Bi", "Bi", "Bi", "Bi", "Bi", "Bi", "Bi", "Bi", "Bi", "Bi", "Bi", "Bi", "Bi", "Bi", "Bi", "Bi"], "cartesian_positions_angstrom": [[-4.621, 7.98, -12.737], [6.148, 5.318, -12.734], [3.065, 5.313, -12.735], [7.555, 2.579, -12.677], [-0.007, 5.515, -12.677], [1.687, 2.56, -12.676], [4.604, 0.88, -12.183], [-3.076, 5.322, -10.4], [-0.002, -0.001, -10.403], [3.069, 5.322, -10.401], [7.678, 2.656, -10.362], [-0.003, 5.337, -10.365], [1.545, 2.654, -10.364], [3.132, 0.03, -10.313], [4.611, 2.597, -10.315], [6.092, 0.03, -10.314], [-3.052, 7.115, -9.854], [3.047, 7.115, -9.855], [4.61, 4.408, -9.852], [-1.544, 4.44, -9.794], [1.539, 4.439, -9.796], [-0.002, 1.767, -9.795], [3.077, 1.772, -9.71], [-0.001, 7.103, -9.709], [6.146, 1.772, -9.713], [-3.07, 7.105, -7.915], [3.068, 7.105, -7.916], [4.612, 4.429, -7.914], [-1.541, 4.438, -7.886], [1.538, 4.438, -7.887], [-0.001, 1.77, -7.887], [3.068, 1.778, -7.825], [-0.001, 7.093, -7.823], [6.158, 1.777, -7.825], [4.613, 6.213, -7.293], [-0.0, 3.548, -7.258], [-1.547, 6.212, -7.245], [6.148, 3.557, -7.246], [1.532, 0.88, -7.246], [1.546, 6.211, -7.246], [3.078, 3.557, -7.246], [7.694, 0.88, -7.247], [4.613, 0.886, -7.22], [1.544, 6.213, -5.346], [4.614, 0.888, -5.331], [3.078, 3.556, -5.347], [4.614, 6.215, -5.374], [7.694, 0.884, -5.348], [6.151, 3.555, -5.347], [-1.543, 6.214, -5.346], [1.534, 0.883, -5.348], [-0.0, 3.55, -5.354], [3.081, 7.1, -4.731], [6.154, 1.775, -4.728], [4.614, 4.444, -4.732], [-3.08, 7.1, -4.731], [0.001, 1.773, -4.728], [-1.539, 4.439, -4.728], [-0.0, 7.1, -4.728], [3.073, 1.776, -4.728], [1.538, 4.438, -4.729], [3.076, 7.103, -2.836], [6.152, 1.776, -2.836], [4.614, 4.44, -2.836], [-3.076, 7.103, -2.836], [0.0, 1.776, -2.836], [-1.538, 4.44, -2.836], [0.0, 7.103, -2.836], [3.076, 1.776, -2.836], [1.538, 4.44, -2.836], [0.0, 0.0, -2.205], [7.69, 2.664, -2.205], [6.152, 5.327, -2.205], [-1.538, 7.991, -2.205], [1.538, 2.664, -2.205], [0.0, 5.327, -2.205], [1.538, 7.991, -2.205], [4.614, 2.664, -2.205], [3.076, 5.327, -2.205], [0.0, 0.0, -0.312], [7.69, 2.664, -0.312], [6.152, 5.327, -0.312], [-1.538, 7.991, -0.312], [1.538, 2.664, -0.312], [0.0, 5.327, -0.312], [1.538, 7.991, -0.312], [4.614, 2.664, -0.312], [3.076, 5.327, -0.312], [3.076, 7.103, 0.312], [6.152, 1.776, 0.312], [4.614, 4.44, 0.312], [-3.076, 7.103, 0.312], [0.0, 1.776, 0.312], [-1.538, 4.44, 0.312], [0.0, 7.103, 0.312], [3.076, 1.776, 0.312], [1.538, 4.44, 0.312], [3.076, 7.103, 2.199], [6.152, 1.776, 2.199], [4.614, 4.44, 2.199], [-3.076, 7.103, 2.199], [0.0, 1.776, 2.199], [-1.538, 4.44, 2.199], [0.0, 7.103, 2.199], [3.076, 1.776, 2.199], [1.538, 4.44, 2.199], [1.538, 6.215, 2.83], [4.614, 0.888, 2.83], [3.076, 3.552, 2.83], [4.614, 6.215, 2.83], [7.69, 0.888, 2.83], [6.152, 3.552, 2.83], [-1.538, 6.215, 2.83], [1.538, 0.888, 2.83], [0.0, 3.552, 2.83], [1.536, 6.22, 4.73], [4.616, 0.887, 4.73], [3.076, 3.553, 4.728], [4.615, 6.219, 4.73], [7.69, 0.889, 4.722], [6.156, 3.554, 4.73], [-1.538, 6.217, 4.737], [1.537, 0.886, 4.73], [-0.002, 3.553, 4.73], [3.075, 7.109, 5.343], [6.156, 1.776, 5.343], [4.618, 4.443, 5.341], [-3.075, 7.103, 5.359], [-0.003, 1.774, 5.343], [-1.536, 4.442, 5.359], [-0.002, 7.104, 5.359], [3.076, 1.773, 5.341], [1.535, 4.443, 5.341], [3.076, 1.773, 7.232], [4.619, 4.444, 7.232], [1.534, 4.445, 7.232], [3.074, 7.113, 7.235], [6.16, 1.776, 7.236], [-0.005, 1.772, 7.235], [-1.533, 4.445, 7.268], [-0.004, 7.108, 7.268], [-3.075, 7.1, 7.268], [1.534, 2.664, 7.834], [4.618, 2.663, 7.834], [3.077, 5.334, 7.834], [-1.534, 2.665, 7.874], [4.611, 7.991, 7.873], [1.538, 7.997, 7.874], [3.071, 0.01, 7.895], [0.01, 5.331, 7.895], [6.148, 5.322, 7.895], [1.528, 2.663, 9.71], [4.62, 2.66, 9.709], [3.077, 5.34, 9.71], [4.607, 7.986, 9.786], [-1.528, 2.665, 9.787], [6.148, 0.012, 9.787], [3.062, 0.019, 9.828], [0.02, 5.334, 9.829], [6.143, 5.309, 9.83], [4.559, 4.407, 10.39], [1.595, 4.413, 10.39], [3.072, 1.842, 10.39], [0.016, 1.775, 10.389], [6.146, 1.795, 10.389], [3.065, 7.094, 10.39], [-3.092, 7.096, 10.435], [-0.0, 7.126, 10.437], [-1.521, 4.433, 10.437], [3.071, 3.556, 12.698], [0.191, 1.769, 13.105], [2.985, 6.945, 13.105], [6.064, 1.946, 13.104], [-3.157, 6.939, 13.141], [-1.341, 4.446, 13.143], [-0.091, 7.266, 13.143], [7.686, 0.904, 16.592], [5.374, 4.874, 16.556], [3.063, 0.912, 16.547], [0.776, 4.887, 16.557], [3.072, 3.559, 18.127], [0.746, 7.556, 18.104], [-1.537, 3.578, 18.121], [-3.836, 7.546, 18.106], [5.351, 2.207, 20.626], [3.065, 6.217, 20.602], [0.785, 2.205, 20.622], [-1.546, 6.243, 20.617], [0.756, 4.881, 22.147], [3.067, 0.888, 22.228], [5.376, 4.885, 22.149], [7.682, 0.894, 22.144]]}, "structure_relaxed_in_r2scan": {"lattice_angstrom": [[9.227, 0.0, 0.0], [-4.614, 7.991, 0.0], [-1.817, -0.166, 38.535]], "species": ["Bi", "Bi", "Bi", "Bi", "Bi", "Bi", "Bi", "C", "C", "C", "C", "C", "C", "C", "C", "C", "Si", "Si", "Si", "Si", "Si", "Si", "Si", "Si", "Si", "C", "C", "C", "C", "C", "C", "C", "C", "C", "Si", "Si", "Si", "Si", "Si", "Si", "Si", "Si", "Si", "C", "C", "C", "C", "C", "C", "C", "C", "C", "Si", "Si", "Si", "Si", "Si", "Si", "Si", "Si", "Si", "C", "C", "C", "C", "C", "C", "C", "C", "C", "Si", "Si", "Si", "Si", "Si", "Si", "Si", "Si", "Si", "C", "C", "C", "C", "C", "C", "C", "C", "C", "Si", "Si", "Si", "Si", "Si", "Si", "Si", "Si", "Si", "C", "C", "C", "C", "C", "C", "C", "C", "C", "Si", "Si", "Si", "Si", "Si", "Si", "Si", "Si", "Si", "C", "C", "C", "C", "C", "C", "C", "C", "C", "Si", "Si", "Si", "Si", "Si", "Si", "Si", "Si", "Si", "C", "C", "C", "C", "C", "C", "C", "C", "C", "Si", "Si", "Si", "Si", "Si", "Si", "Si", "Si", "Si", "C", "C", "C", "C", "C", "C", "C", "C", "C", "Si", "Si", "Si", "Si", "Si", "Si", "Si", "Si", "Si", "Bi", "Bi", "Bi", "Bi", "Bi", "Bi", "Bi", "Bi", "Bi", "Bi", "Bi", "Bi", "Bi", "Bi", "Bi", "Bi", "Bi", "Bi", "Bi", "Bi", "Bi", "Bi", "Bi"], "cartesian_positions_angstrom": [[-4.585, 7.906, -12.718], [5.925, 5.144, -12.695], [2.865, 5.386, -12.711], [7.856, 2.728, -12.69], [-0.198, 5.592, -12.627], [1.754, 2.484, -12.648], [4.553, 0.869, -12.128], [-3.095, 5.308, -10.387], [-0.003, -0.009, -10.395], [3.048, 5.327, -10.386], [7.709, 2.666, -10.37], [-0.021, 5.35, -10.338], [1.561, 2.648, -10.344], [3.139, 0.033, -10.335], [4.619, 2.597, -10.336], [6.093, 0.037, -10.332], [-3.052, 7.108, -9.852], [3.041, 7.116, -9.838], [4.592, 4.405, -9.835], [-1.55, 4.44, -9.777], [1.526, 4.438, -9.787], [0.013, 1.764, -9.785], [3.086, 1.775, -9.688], [0.006, 7.11, -9.687], [6.162, 1.779, -9.727], [-3.064, 7.104, -7.917], [3.066, 7.108, -7.907], [4.603, 4.428, -7.907], [-1.546, 4.439, -7.878], [1.531, 4.438, -7.881], [0.002, 1.769, -7.882], [3.072, 1.779, -7.82], [0.002, 7.096, -7.82], [6.166, 1.784, -7.841], [4.613, 6.215, -7.292], [-0.004, 3.548, -7.254], [-1.543, 6.212, -7.242], [6.145, 3.557, -7.244], [1.536, 0.879, -7.244], [1.545, 6.212, -7.241], [3.071, 3.557, -7.24], [7.694, 0.882, -7.245], [4.622, 0.89, -7.221], [1.544, 6.212, -5.344], [4.617, 0.889, -5.333], [3.075, 3.556, -5.344], [4.615, 6.215, -5.373], [7.693, 0.884, -5.346], [6.148, 3.556, -5.346], [-1.542, 6.214, -5.345], [1.536, 0.882, -5.347], [-0.001, 3.55, -5.352], [3.08, 7.1, -4.73], [6.155, 1.777, -4.726], [4.612, 4.444, -4.73], [-3.079, 7.1, -4.729], [0.0, 1.773, -4.727], [-1.54, 4.439, -4.727], [0.001, 7.101, -4.727], [3.075, 1.776, -4.727], [1.538, 4.439, -4.726], [3.076, 7.103, -2.836], [6.152, 1.776, -2.836], [4.614, 4.44, -2.836], [-3.076, 7.103, -2.836], [0.0, 1.776, -2.836], [-1.538, 4.44, -2.836], [0.0, 7.103, -2.836], [3.076, 1.776, -2.836], [1.538, 4.44, -2.836], [0.0, 0.0, -2.205], [7.69, 2.664, -2.205], [6.152, 5.327, -2.205], [-1.538, 7.991, -2.205], [1.538, 2.664, -2.205], [0.0, 5.327, -2.205], [1.538, 7.991, -2.205], [4.614, 2.664, -2.205], [3.076, 5.327, -2.205], [0.0, 0.0, -0.312], [7.69, 2.664, -0.312], [6.152, 5.327, -0.312], [-1.538, 7.991, -0.312], [1.538, 2.664, -0.312], [0.0, 5.327, -0.312], [1.538, 7.991, -0.312], [4.614, 2.664, -0.312], [3.076, 5.327, -0.312], [3.076, 7.103, 0.312], [6.152, 1.776, 0.312], [4.614, 4.44, 0.312], [-3.076, 7.103, 0.312], [0.0, 1.776, 0.312], [-1.538, 4.44, 0.312], [0.0, 7.103, 0.312], [3.076, 1.776, 0.312], [1.538, 4.44, 0.312], [3.076, 7.103, 2.199], [6.152, 1.776, 2.199], [4.614, 4.44, 2.199], [-3.076, 7.103, 2.199], [0.0, 1.776, 2.199], [-1.538, 4.44, 2.199], [0.0, 7.103, 2.199], [3.076, 1.776, 2.199], [1.538, 4.44, 2.199], [1.538, 6.215, 2.83], [4.614, 0.888, 2.83], [3.076, 3.552, 2.83], [4.614, 6.215, 2.83], [7.69, 0.888, 2.83], [6.152, 3.552, 2.83], [-1.538, 6.215, 2.83], [1.538, 0.888, 2.83], [0.0, 3.552, 2.83], [1.535, 6.22, 4.729], [4.615, 0.886, 4.73], [3.076, 3.552, 4.728], [4.614, 6.219, 4.729], [7.689, 0.89, 4.718], [6.155, 3.552, 4.729], [-1.538, 6.213, 4.734], [1.538, 0.884, 4.729], [-0.0, 3.551, 4.728], [3.074, 7.111, 5.342], [6.156, 1.775, 5.344], [4.616, 4.443, 5.343], [-3.074, 7.101, 5.358], [-0.004, 1.773, 5.342], [-1.535, 4.438, 5.358], [-0.005, 7.104, 5.36], [3.076, 1.772, 5.344], [1.536, 4.444, 5.342], [3.074, 1.773, 7.233], [4.615, 4.445, 7.232], [1.537, 4.448, 7.23], [3.07, 7.119, 7.23], [6.156, 1.775, 7.234], [-0.005, 1.769, 7.229], [-1.531, 4.435, 7.262], [-0.011, 7.104, 7.268], [-3.072, 7.097, 7.263], [1.531, 2.666, 7.834], [4.616, 2.665, 7.84], [3.076, 5.346, 7.84], [-1.534, 2.654, 7.879], [4.612, 7.988, 7.87], [1.529, 7.996, 7.877], [3.067, 0.012, 7.903], [0.008, 5.326, 7.894], [6.154, 5.313, 7.886], [1.524, 2.671, 9.702], [4.613, 2.671, 9.715], [3.075, 5.367, 9.721], [4.614, 7.98, 9.774], [-1.529, 2.638, 9.798], [6.129, 0.01, 9.789], [3.056, 0.024, 9.851], [0.016, 5.324, 9.826], [6.157, 5.294, 9.809], [4.563, 4.431, 10.381], [1.593, 4.42, 10.377], [3.061, 1.855, 10.4], [0.036, 1.761, 10.388], [6.123, 1.789, 10.391], [3.062, 7.126, 10.394], [-3.097, 7.073, 10.43], [-0.011, 7.11, 10.446], [-1.517, 4.406, 10.437], [3.049, 3.636, 12.654], [0.503, 1.64, 13.069], [2.983, 7.347, 13.14], [5.841, 1.903, 13.11], [-3.25, 6.589, 13.094], [-1.27, 4.213, 13.144], [-0.172, 7.109, 13.175], [7.65, 0.972, 16.537], [5.336, 4.912, 16.465], [3.026, 0.964, 16.444], [0.742, 4.938, 16.485], [3.04, 3.596, 18.08], [0.699, 7.609, 18.064], [-1.575, 3.647, 18.096], [-3.863, 7.582, 18.051], [5.458, 2.197, 20.621], [3.181, 6.198, 20.632], [0.889, 2.181, 20.594], [-1.448, 6.232, 20.608], [0.85, 4.848, 22.167], [3.174, 0.876, 22.244], [5.5, 4.86, 22.21], [7.793, 0.889, 22.19]]}}, {"contact_face": "(10-11)", "contact_strains_percent": [3.7, -6.3], "area_angstrom2": 57.4, "formula": "C63Bi22Si63", "electron_barrier_eV": 1.34, "hole_barrier_eV": 1.8, "interface_energy_J_per_m2": 1.84, "rough_electron_barrier_at_the_opposite_face_eV": 2.29, "k_mesh": [4, 4, 1], "largest_force_eV_per_angstrom": 0.074, "relaxation_settled": true, "thickest_mixed_layer_angstrom": 0.0, "contact_atoms": 22, "contact_atoms_over_3.6_angstrom_from_the_semiconductors": 12, "structure_from_the_learned_potential": {"lattice_angstrom": [[-1.538, 7.991, 0.0], [-6.152, -5.327, 0.0], [-0.37, -4.568, 37.824]], "species": ["Bi", "Bi", "Bi", "Bi", "Bi", "C", "C", "C", "C", "C", "C", "C", "Si", "Si", "Si", "Si", "Si", "Si", "Si", "C", "C", "C", "C", "C", "C", "C", "Si", "Si", "Si", "Si", "Si", "Si", "Si", "C", "C", "C", "C", "C", "C", "C", "Si", "Si", "Si", "Si", "Si", "Si", "Si", "C", "C", "C", "C", "C", "C", "C", "Si", "Si", "Si", "Si", "Si", "Si", "Si", "C", "C", "C", "C", "C", "C", "C", "Si", "Si", "Si", "Si", "Si", "Si", "Si", "C", "C", "C", "C", "C", "C", "C", "Si", "Si", "Si", "Si", "Si", "Si", "Si", "C", "C", "C", "C", "C", "C", "C", "Si", "Si", "Si", "Si", "Si", "Si", "Si", "C", "C", "C", "C", "C", "C", "C", "Si", "Si", "Si", "Si", "Si", "Si", "Si", "C", "C", "C", "C", "C", "C", "C", "Si", "Si", "Si", "Si", "Si", "Si", "Si", "Bi", "Bi", "Bi", "Bi", "Bi", "Bi", "Bi", "Bi", "Bi", "Bi", "Bi", "Bi", "Bi", "Bi", "Bi", "Bi", "Bi"], "cartesian_positions_angstrom": [[-1.539, 2.657, -12.733], [-1.703, 7.829, -12.696], [-5.934, -0.075, -12.696], [-4.668, 2.888, -12.699], [-3.079, -1.784, -12.169], [-1.541, 2.661, -10.418], [-4.619, 2.673, -10.374], [-6.143, -0.006, -10.375], [-1.549, 7.981, -10.374], [-3.079, -0.069, -10.324], [-4.557, -2.633, -10.324], [-3.137, 5.359, -10.325], [-3.077, 1.739, -9.862], [-6.124, -3.535, -9.862], [-1.572, 4.454, -9.863], [-6.154, 1.774, -9.8], [-4.614, 4.434, -9.713], [-4.619, -0.889, -9.714], [-1.539, -0.888, -9.715], [-3.074, 1.767, -7.916], [-1.547, 4.438, -7.917], [-6.148, -3.548, -7.916], [-6.153, 1.774, -7.887], [-4.622, -0.884, -7.827], [-4.617, 4.428, -7.827], [-1.53, -0.887, -7.828], [-6.163, -1.78, -7.26], [-3.07, 3.541, -7.26], [-1.534, 0.896, -7.26], [-6.163, 3.548, -7.248], [-4.61, 0.896, -7.248], [-1.532, 6.204, -7.249], [-3.076, -1.778, -7.224], [-1.536, 0.892, -5.353], [-3.071, 3.546, -5.353], [-6.157, -1.778, -5.353], [-1.533, 6.208, -5.347], [-3.076, -1.777, -5.333], [-4.611, 0.894, -5.347], [-6.159, 3.549, -5.347], [-6.154, -3.551, -4.728], [-1.538, 4.435, -4.728], [-4.616, -0.887, -4.731], [-6.151, 1.774, -4.727], [-1.535, -0.888, -4.731], [-3.073, 1.776, -4.728], [-4.614, 4.435, -4.731], [-6.152, -3.552, -2.836], [-1.538, 4.44, -2.836], [-4.614, -0.888, -2.836], [-6.152, 1.776, -2.836], [-1.538, -0.888, -2.836], [-3.076, 1.776, -2.836], [-4.614, 4.44, -2.836], [-4.614, -2.664, -2.205], [-6.152, 0.0, -2.205], [-3.076, 0.0, -2.205], [-4.614, 2.664, -2.205], [0.0, 0.0, -2.205], [-1.538, 2.664, -2.205], [-3.076, 5.327, -2.205], [-4.614, -2.664, -0.312], [-6.152, 0.0, -0.312], [-3.076, 0.0, -0.312], [-4.614, 2.664, -0.312], [0.0, 0.0, -0.312], [-1.538, 2.664, -0.312], [-3.076, 5.327, -0.312], [-6.152, -3.552, 0.312], [-1.538, 4.44, 0.312], [-4.614, -0.888, 0.312], [-6.152, 1.776, 0.312], [-1.538, -0.888, 0.312], [-3.076, 1.776, 0.312], [-4.614, 4.44, 0.312], [-6.152, -3.552, 2.199], [-1.538, 4.44, 2.199], [-4.614, -0.888, 2.199], [-6.152, 1.776, 2.199], [-1.538, -0.888, 2.199], [-3.076, 1.776, 2.199], [-4.614, 4.44, 2.199], [-1.538, 0.888, 2.83], [-3.076, 3.552, 2.83], [-6.152, -1.776, 2.83], [-1.538, 6.215, 2.83], [-3.076, -1.776, 2.83], [-4.614, 0.888, 2.83], [-6.152, 3.552, 2.83], [-1.534, 0.892, 4.727], [-3.075, 3.553, 4.727], [-6.147, -1.774, 4.732], [-1.542, 6.218, 4.727], [-3.078, -1.771, 4.732], [-4.615, 0.885, 4.732], [-6.15, 3.548, 4.727], [-6.144, -3.551, 5.349], [-1.535, 4.442, 5.342], [-4.613, -0.887, 5.364], [-6.155, 1.771, 5.348], [-1.54, -0.88, 5.348], [-3.075, 1.774, 5.341], [-4.616, 4.442, 5.342], [-1.535, 4.444, 7.232], [-4.616, 4.442, 7.232], [-3.074, 1.774, 7.232], [-1.542, -0.874, 7.244], [-6.159, 1.766, 7.244], [-6.137, -3.552, 7.245], [-4.613, -0.886, 7.278], [-3.077, 5.334, 7.839], [-4.616, 2.661, 7.838], [-1.532, 2.664, 7.838], [-7.688, 2.665, 7.875], [-6.16, -0.004, 7.894], [-3.075, 0.012, 7.894], [-4.604, -2.667, 7.894], [-3.08, 5.34, 9.712], [-1.528, 2.664, 9.712], [-4.62, 2.657, 9.712], [-7.69, 2.666, 9.786], [-3.075, 0.021, 9.83], [-6.169, -0.007, 9.832], [-4.598, -2.671, 9.832], [-3.072, 1.84, 10.39], [-1.593, 4.414, 10.389], [-4.562, 4.407, 10.39], [-6.142, 1.793, 10.41], [-1.53, -0.9, 10.412], [-6.168, -3.548, 10.411], [-4.613, -0.885, 10.463], [-3.083, 3.561, 12.73], [-5.968, 1.961, 13.118], [-1.472, -1.13, 13.12], [-6.384, -3.485, 13.121], [-4.609, -0.888, 13.17], [-1.024, 5.324, 16.35], [-2.561, 0.893, 16.349], [-5.628, 4.44, 16.353], [-5.127, 1.772, 17.856], [-0.503, 2.66, 17.861], [-3.581, 6.224, 17.861], [-4.609, -0.888, 20.313], [-0.002, -0.004, 20.31], [-3.06, 3.55, 20.313], [-1.018, 5.322, 21.835], [-2.556, 0.888, 21.835], [-4.097, -3.553, 21.818]]}, "structure_relaxed_in_r2scan": {"lattice_angstrom": [[-1.538, 7.991, 0.0], [-6.152, -5.327, 0.0], [-0.412, -4.449, 37.587]], "species": ["Bi", "Bi", "Bi", "Bi", "Bi", "C", "C", "C", "C", "C", "C", "C", "Si", "Si", "Si", "Si", "Si", "Si", "Si", "C", "C", "C", "C", "C", "C", "C", "Si", "Si", "Si", "Si", "Si", "Si", "Si", "C", "C", "C", "C", "C", "C", "C", "Si", "Si", "Si", "Si", "Si", "Si", "Si", "C", "C", "C", "C", "C", "C", "C", "Si", "Si", "Si", "Si", "Si", "Si", "Si", "C", "C", "C", "C", "C", "C", "C", "Si", "Si", "Si", "Si", "Si", "Si", "Si", "C", "C", "C", "C", "C", "C", "C", "Si", "Si", "Si", "Si", "Si", "Si", "Si", "C", "C", "C", "C", "C", "C", "C", "Si", "Si", "Si", "Si", "Si", "Si", "Si", "C", "C", "C", "C", "C", "C", "C", "Si", "Si", "Si", "Si", "Si", "Si", "Si", "C", "C", "C", "C", "C", "C", "C", "Si", "Si", "Si", "Si", "Si", "Si", "Si", "Bi", "Bi", "Bi", "Bi", "Bi", "Bi", "Bi", "Bi", "Bi", "Bi", "Bi", "Bi", "Bi", "Bi", "Bi", "Bi", "Bi"], "cartesian_positions_angstrom": [[-1.54, 2.637, -12.712], [-1.706, 7.867, -12.657], [-5.951, -0.067, -12.654], [-4.666, 2.875, -12.671], [-3.108, -1.694, -12.162], [-1.537, 2.663, -10.407], [-4.616, 2.677, -10.368], [-6.138, -0.004, -10.356], [-1.548, 7.986, -10.355], [-3.076, -0.067, -10.338], [-4.556, -2.627, -10.338], [-3.128, 5.362, -10.34], [-3.074, 1.743, -9.847], [-6.119, -3.529, -9.844], [-1.571, 4.457, -9.847], [-6.152, 1.778, -9.783], [-4.61, 4.446, -9.718], [-4.614, -0.891, -9.698], [-1.537, -0.891, -9.707], [-3.075, 1.766, -7.914], [-1.547, 4.44, -7.91], [-6.146, -3.543, -7.91], [-6.152, 1.777, -7.88], [-4.621, -0.881, -7.828], [-4.615, 4.428, -7.838], [-1.529, -0.883, -7.832], [-6.163, -1.775, -7.256], [-3.072, 3.543, -7.26], [-1.533, 0.898, -7.259], [-6.16, 3.552, -7.248], [-4.611, 0.896, -7.245], [-1.534, 6.209, -7.247], [-3.076, -1.778, -7.227], [-1.537, 0.893, -5.354], [-3.072, 3.548, -5.354], [-6.157, -1.777, -5.352], [-1.533, 6.209, -5.348], [-3.076, -1.776, -5.336], [-4.611, 0.896, -5.346], [-6.159, 3.551, -5.348], [-6.154, -3.55, -4.728], [-1.538, 4.436, -4.728], [-4.616, -0.886, -4.731], [-6.152, 1.776, -4.727], [-1.535, -0.887, -4.731], [-3.073, 1.778, -4.728], [-4.614, 4.436, -4.731], [-6.152, -3.552, -2.836], [-1.538, 4.44, -2.836], [-4.614, -0.888, -2.836], [-6.152, 1.776, -2.836], [-1.538, -0.888, -2.836], [-3.076, 1.776, -2.836], [-4.614, 4.44, -2.836], [-4.614, -2.664, -2.205], [-6.152, 0.0, -2.205], [-3.076, 0.0, -2.205], [-4.614, 2.664, -2.205], [0.0, 0.0, -2.205], [-1.538, 2.664, -2.205], [-3.076, 5.327, -2.205], [-4.614, -2.664, -0.312], [-6.152, 0.0, -0.312], [-3.076, 0.0, -0.312], [-4.614, 2.664, -0.312], [0.0, 0.0, -0.312], [-1.538, 2.664, -0.312], [-3.076, 5.327, -0.312], [-6.152, -3.552, 0.312], [-1.538, 4.44, 0.312], [-4.614, -0.888, 0.312], [-6.152, 1.776, 0.312], [-1.538, -0.888, 0.312], [-3.076, 1.776, 0.312], [-4.614, 4.44, 0.312], [-6.152, -3.552, 2.199], [-1.538, 4.44, 2.199], [-4.614, -0.888, 2.199], [-6.152, 1.776, 2.199], [-1.538, -0.888, 2.199], [-3.076, 1.776, 2.199], [-4.614, 4.44, 2.199], [-1.538, 0.888, 2.83], [-3.076, 3.552, 2.83], [-6.152, -1.776, 2.83], [-1.538, 6.215, 2.83], [-3.076, -1.776, 2.83], [-4.614, 0.888, 2.83], [-6.152, 3.552, 2.83], [-1.534, 0.89, 4.726], [-3.076, 3.552, 4.729], [-6.148, -1.776, 4.732], [-1.541, 6.216, 4.726], [-3.078, -1.774, 4.732], [-4.615, 0.885, 4.731], [-6.15, 3.548, 4.726], [-6.144, -3.553, 5.348], [-1.536, 4.441, 5.346], [-4.614, -0.888, 5.362], [-6.155, 1.77, 5.349], [-1.54, -0.882, 5.348], [-3.075, 1.773, 5.345], [-4.616, 4.44, 5.345], [-1.537, 4.441, 7.237], [-4.617, 4.44, 7.236], [-3.076, 1.772, 7.234], [-1.541, -0.876, 7.24], [-6.16, 1.766, 7.243], [-6.139, -3.554, 7.242], [-4.613, -0.888, 7.275], [-3.079, 5.336, 7.846], [-4.619, 2.658, 7.846], [-1.533, 2.659, 7.844], [-7.689, 2.663, 7.875], [-6.161, -0.005, 7.896], [-3.074, 0.009, 7.894], [-4.606, -2.668, 7.894], [-3.084, 5.343, 9.722], [-1.529, 2.656, 9.716], [-4.624, 2.652, 9.722], [-7.69, 2.664, 9.789], [-3.075, 0.017, 9.833], [-6.173, -0.011, 9.838], [-4.601, -2.671, 9.833], [-3.076, 1.83, 10.399], [-1.599, 4.408, 10.395], [-4.57, 4.41, 10.394], [-6.145, 1.788, 10.406], [-1.532, -0.901, 10.41], [-6.169, -3.549, 10.401], [-4.615, -0.885, 10.45], [-3.048, 3.476, 12.678], [-5.967, 1.924, 13.123], [-1.453, -1.098, 13.136], [-6.37, -3.487, 13.122], [-4.605, -0.827, 13.166], [-1.066, 5.329, 16.285], [-2.606, 0.914, 16.265], [-5.648, 4.478, 16.264], [-5.165, 1.81, 17.824], [-0.534, 2.669, 17.829], [-3.614, 6.251, 17.841], [-4.568, -0.923, 20.275], [0.04, -0.017, 20.279], [-3.016, 3.508, 20.288], [-0.96, 5.322, 21.831], [-2.534, 0.848, 21.854], [-4.037, -3.591, 21.832]]}}], "notes_on_the_results": {"notes": ["the search could add or remove atoms at the chemical potentials given, as if from a reservoir, and the interface energy includes what that gained; had the two crystals been their only source, with pure elements left over, the same cells would give 1.94 J/m², or less if those elements reacted in turn"]}, "run_times": ["structure search with the learned potential PET-MAD, 3 runs (148 to 192 atoms): 705 to 1,314 s each on 16 vCPUs (AMD EPYC).", "r²SCAN relaxation in our DFT code, 3 runs (148 to 192 atoms): 77 to 265 s each on 16 vCPUs (AMD EPYC, Intel Xeon).", "r²SCAN single point in our DFT code (151 atoms): 205 s on 16 vCPUs (AMD EPYC).", "r²SCAN single point in our DFT code, 2 runs (148 to 192 atoms): 117 to 181 s each on 16 vCPUs (AMD EPYC)."]}